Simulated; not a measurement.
{"formula": "BaCu3V2O8(OH)2", "space_group": "P-1", "property": "orbital make-up of the electronic states", "method": {"name": "r²SCAN+U (U = 3 eV on Cu and 1 eV on V), with Löwdin's projections of the states", "program": "our DFT code", "known_error": "In our tests on eleven compounds of Cr to Ni, VASP's U, which acts on other orbitals than our DFT code's, gave the d states 1 to 9 points more of the valence edge, in one made the lowest empty state another band's, and moved the d states' centre up by up to 0.4 eV and the anion's p down by up to 0.6 in the five where those were compared, while another choice of orbitals often changes a share by 10 to 60% of itself."}, "notes": ["Our DFT code projects the states on free atoms' orbitals, made orthogonal by Löwdin's method, and our own script averages over energy, so counts and shares are approximate.", "A shell's centre is the mean energy of the middle 80% of its filled states, over all its element's atoms, and its marks are the means around their 10% and 90% points. Its count includes its share of the bonds, so a formally empty shell has one too.", "What a shell has below the lowest energy that is counted, as in the 2s bands of N, O and F, is left out, so its count can be short.", "Energies are from the valence-band top, and states are counted down to −12 eV, or −17 for Ba 5p. A shell may have gaps between its marks, so its centre is a mean and needn't be a level. Weight in a distant band can pull a mark far out, and the centre too.", "The U lowers the filled states of the shell that it acts on and raises the empty ones, so these figures depend on its size.", "The shares of the highest filled and the lowest empty state are means over any states that are degenerate with them. Those within 0.3 eV can differ, since a flatter band nearby can outweigh that state.", "The rest of the states lies in shells that aren't named, such as most elements' outer s, or in no orbital, as between the atoms. Most metals' empty p shells aren't projected on, so their neighbours' counts and shares take in part of that weight.", "The empty d shell of Ba is projected on for the shares, and not for the counts.", "The d shell of Ba is wide enough to take in part of the neighbours' states, so its weight in the filled states can be too high.", "These states are calculated without spin–orbit coupling, which would split Ba 5p.", "The remaining notes are on the crystal's structure and ground state.", "In our tests on ten oxides and oxychlorides of divalent Cu, the gap in r²SCAN with a U missed measured ones by 0.4 eV on average, and was from 1.0 too narrow to 0.4 too wide.", "r²SCAN+U can choose the wrong magnetic order, or give one to a crystal that really has none.", "With a U, an order of the d orbitals can distort a crystal far more than it really does."], "caution": "The crystal's structure or ground state is in some doubt; see the notes after the results.", "values": {"filled_shells": {"Ba 5p": {"electrons_per_atom": 5.9, "centre_eV": -10.86, "lower_mark_eV": -11.0, "upper_mark_eV": -10.3}, "Cu 3d": {"electrons_per_atom": 9.2, "centre_eV": -3.49, "lower_mark_eV": -5.7, "upper_mark_eV": -1.4}, "V 3d": {"electrons_per_atom": 2.9, "centre_eV": -3.42, "lower_mark_eV": -4.8, "upper_mark_eV": -1.9}, "O 2p": {"electrons_per_atom": 5.0, "centre_eV": -2.87, "lower_mark_eV": -5.9, "upper_mark_eV": -0.9}, "H 1s": {"electrons_per_atom": 0.3, "centre_eV": -7.24, "lower_mark_eV": -8.2, "upper_mark_eV": -3.8}}, "shares_within_0.3_eV_of_the_valence_band_top_percent": {"O 2p": 68, "Cu 3d": 28, "V 3d": 1, "the rest": 2}, "shares_within_0.3_eV_of_the_conduction_band_bottom_percent": {"Cu 3d": 64, "O 2p": 21, "V 3d": 9, "the rest": 6}, "shares_of_the_highest_filled_state_percent": {"O 2p": 71, "Cu 3d": 28, "the rest": 1}, "shares_of_the_lowest_empty_state_percent": {"Cu 3d": 70, "O 2p": 17, "V 3d": 6, "the rest": 7}, "other_spins_edge_below_the_valence_band_top_eV": 0.01, "other_spins_edge_above_the_conduction_band_bottom_eV": 0.06, "top_and_bottom_have_opposite_spins": false}, "structure": {"cell": {"a": 5.846, "b": 5.953, "c": 7.637, "alpha": 67.76, "beta": 88.39, "gamma": 60.77}, "sites": [["Ba", "1a", 0, 0, 0], ["Cu", "1b", 0, 0, 0.5], ["Cu", "1g", 0, 0.5, 0.5], ["Cu", "1h", 0.5, 0.5, 0.5], ["V", "2i", 0.3911, 0.197, 0.2309], ["O", "2i", 0.2009, 0.5931, 0.623], ["O", "2i", 0.2491, 0.9879, 0.3106], ["O", "2i", 0.2719, 0.013, 0.7051], ["O", "2i", 0.2717, 0.4582, 0.3239], ["O", "2i", 0.3096, 0.3597, 0.9899], ["H", "2i", 0.2424, 0.5026, 0.7684]], "relaxed_in": "r²SCAN+U (U = 3 eV on Cu and 1 eV on V)", "starting_structure": "a measured one from the Crystallography Open Database"}, "ground_state": {"method": "r²SCAN+U", "program": "our DFT code", "energy_above_hull_meV_per_atom": 0, "magnetic_order": "ferrimagnetic"}, "notes_on_the_results": {"notes": ["The highest energy at which Ba 5p holds most of the states is −10.71 eV, and the next band begins 2.40 eV above that.", "The remaining notes are on the crystal's structure and ground state.", "The crystal's relaxation began in space group C2/m with 18 atoms in the primitive cell, and didn't keep that symmetry.", "The electrons with a U may settle in several states, and this is the lowest that a search found in this cell."]}, "run_times": {"this_property": ["Our DFT code, r²SCAN+U single point with density of states, 2 runs (18 atoms, 120 k-points, 1,056-point k-mesh for the density of states, spin-polarised): 2.4 to 2.5 min each on 16 vCPUs (AMD EPYC).", "Of these, the runs added for the analysis of the shells (methods run: r²SCAN+U) used 41 vCPU-minutes.", "Of these, the runs added for the analysis of the band edges (methods run: r²SCAN+U) used 38 vCPU-minutes.", "A calculation may also rest on runs that weren't added for it."]}}